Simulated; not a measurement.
{"formula": "Y2Ga3Al3(BO3)8", "space_group": "P1", "property": "relaxed structure and formation energy", "method": {"name": "r²SCAN", "program": "dft", "known_error": "On oxides and halides in our tests, it missed measured formation enthalpies by 0.07 eV per atom and volumes by 1% on average. Its competing phases and elements may have used one too. Put on one zero, their energies agreed within 0.13 meV per atom in nine of ten, but about one magnetic run in fifty ended in another state."}, "notes": ["A learned potential took the relaxation's first steps, and DFT finished it. No distortion of lower symmetry was looked for, except any that an order of spins or orbitals brings, so the crystal may be unstable against one.", "The hull is built from a list of measured and predicted phases of these elements, in the same method. Most of those were relaxed by a learned potential and then loosely by DFT, which in a few left the potential's cell as it was.", "In our tests the cohesive energies of 22 transition metals missed by 0.4 eV per atom on average, and a compound carries its elements' errors in proportion.", "A label such as Y1 counts that element's sites, in the structure's order.", "Our list of phases has no other structure of this formula, so none was compared.", "The relaxed crystal is itself among the listed phases, one from the Materials Project.", "The gap in r²SCAN is typically 20 to 30% too narrow, by our tests."], "caution": "Some of these results are doubtful; see the notes after them.", "values": {"formation_energy_eV_per_atom": -2.837, "energy_above_hull_meV_per_atom": 5, "cohesive_energy_eV_per_atom": 6.47, "band_gap_eV": 5.87, "density_g_per_cm3": 4.19, "volume_Å3_per_atom": 9.29, "magnetic_order": "none", "dimensions_of_bonding": 3, "is_polar": true, "nearest_neighbours_Å": {"B–O": 1.36, "Al–O": 1.87, "Ga–O": 1.91, "Y–O": 2.3}, "neighbours": {"Y1 and Y2": "6 O at 2.30 to 2.36 Å [distorted YO₆ trigonal prism; more O from 3.04 Å]", "Ga1, Ga2 and Ga3": "6 O at 1.91 to 2.00 Å [GaO₆ octahedron, angles 76 to 101°]", "Al1, Al2 and Al3": "6 O at 1.87 to 1.96 Å [AlO₆ octahedron, angles 78 to 99°]", "B1, B2, B3, B4, B5, B6, B7 and B8": "3 O at 1.36 to 1.38 Å", "O1, O4, O8, O11, O12, O15, O16 and O23": "1 B at 1.37 to 1.38 Å, 1 Al at 1.91 to 1.94 Å and 1 Ga at 1.98 to 2.00 Å", "O2, O6, O7, O13, O18 and O22": "1 B at 1.37 Å, 1 Al at 1.87 to 1.88 Å (B–O–Al 134 to 135°) and 1 Y at 2.34 to 2.36 Å", "O3 and O14": "1 B at 1.37 to 1.38 Å and 2 Ga at 1.97 to 1.99 Å", "O5, O9, O10, O17, O19 and O21": "1 B at 1.36 to 1.37 Å, 1 Ga at 1.91 to 1.92 Å (B–O–Ga 130 to 132°) and 1 Y at 2.30 to 2.31 Å", "O20 and O24": "1 B at 1.38 Å and 2 Al at 1.92 to 1.96 Å"}, "shortest_distances_of_other_pairs_Å": {"Al–Al": 3.02, "Ga–Al": 3.05, "Ga–Ga": 3.1, "Y–Al": 3.65, "Y–Ga": 3.66}, "lowest_mixture_of_other_formulas": [{"formula": "YAl3(BO3)4", "space_group": "R32", "share_of_atoms": 0.5, "formation_energy_eV_per_atom": -3.082, "structure_is_from": "the Materials Project"}, {"formula": "GaBO3", "space_group": "R-3c", "share_of_atoms": 0.375, "formation_energy_eV_per_atom": -2.343, "structure_is_from": "the Materials Project"}, {"formula": "YBO3", "space_group": "Cmcm", "share_of_atoms": 0.125, "formation_energy_eV_per_atom": -3.377, "structure_is_from": "the Materials Project"}], "energy_above_that_mixture_meV_per_atom": 5}, "structure": {"cell": {"a": 5.924, "b": 5.945, "c": 11.177, "alpha": 98.12, "beta": 97.99, "gamma": 104.19}, "sites": [["Y", "1a", -0.0018, -0.0009, -0.0008], ["Y", "1a", 0.4986, 0.4968, 0.499], ["Ga", "1a", 0.2219, 0.6699, 0.2254], ["Ga", "1a", 0.4483, 0.5519, 0.999], ["Ga", "1a", 0.7234, 0.1708, 0.7224], ["Al", "1a", 0.331, 0.7772, 0.7759], ["Al", "1a", 0.8307, 0.2752, 0.279], ["Al", "1a", 0.945, 0.0551, 0.499], ["B", "1a", 0.0268, 0.5854, 0.5277], ["B", "1a", 0.2493, 0.2497, 0.7476], ["B", "1a", 0.3038, 0.1929, 0.2505], ["B", "1a", 0.4159, 0.9731, 0.4731], ["B", "1a", 0.5288, 0.0815, 0.0286], ["B", "1a", 0.7516, 0.7514, 0.2531], ["B", "1a", 0.8069, 0.6966, 0.749], ["B", "1a", 0.9194, 0.4714, 0.9723], ["O", "1a", 0.0312, 0.1753, 0.6714], ["O", "1a", 0.0337, 0.7864, 0.8125], ["O", "1a", 0.1376, 0.5428, 0.0464], ["O", "1a", 0.1545, 0.3371, 0.255], ["O", "1a", 0.2095, 0.9697, 0.1833], ["O", "1a", 0.236, 0.6398, 0.6095], ["O", "1a", 0.2651, 0.1124, 0.4858], ["O", "1a", 0.3221, 0.473, 0.8188], ["O", "1a", 0.3631, 0.7601, 0.3957], ["O", "1a", 0.3827, 0.2263, 0.0154], ["O", "1a", 0.393, 0.0991, 0.7517], ["O", "1a", 0.4578, 0.8652, 0.9511], ["O", "1a", 0.5315, 0.2806, 0.3132], ["O", "1a", 0.5324, 0.68, 0.1783], ["O", "1a", 0.6401, 0.0506, 0.5421], ["O", "1a", 0.6552, 0.8387, 0.7507], ["O", "1a", 0.7146, 0.4725, 0.6826], ["O", "1a", 0.7365, 0.1366, 0.1113], ["O", "1a", 0.7748, 0.6169, 0.9838], ["O", "1a", 0.8271, 0.9737, 0.3256], ["O", "1a", 0.8654, 0.2605, 0.8935], ["O", "1a", 0.8858, 0.7353, 0.5132], ["O", "1a", 0.8919, 0.5972, 0.2538], ["O", "1a", 0.9523, 0.3633, 0.4546]], "relaxed_in": "r²SCAN", "before_relaxation": {"source": "a calculated one from the Materials Project", "space_group": "P1", "cell": {"a": 5.984, "b": 6, "c": 11.304, "alpha": 98.23, "beta": 98.05, "gamma": 104.13}, "sites": [["Y", "1a", 0, 0, 0], ["Y", "1a", 0.5001, 0.4997, 0.4999], ["Ga", "1a", 0.223, 0.6724, 0.2253], ["Ga", "1a", 0.4484, 0.5518, 0.999], ["Ga", "1a", 0.7237, 0.171, 0.7233], ["Al", "1a", 0.3299, 0.7765, 0.7762], ["Al", "1a", 0.831, 0.2759, 0.2781], ["Al", "1a", 0.9464, 0.0541, 0.4991], ["B", "1a", 0.0277, 0.5838, 0.5277], ["B", "1a", 0.2491, 0.2489, 0.7479], ["B", "1a", 0.3061, 0.196, 0.2503], ["B", "1a", 0.4171, 0.9736, 0.4732], ["B", "1a", 0.5287, 0.0818, 0.0282], ["B", "1a", 0.752, 0.7517, 0.2525], ["B", "1a", 0.8063, 0.6962, 0.75], ["B", "1a", 0.9187, 0.4725, 0.9726], ["O", "1a", 0.032, 0.1746, 0.6716], ["O", "1a", 0.0324, 0.7859, 0.813], ["O", "1a", 0.1375, 0.5457, 0.0459], ["O", "1a", 0.1538, 0.3372, 0.2529], ["O", "1a", 0.2131, 0.9729, 0.1832], ["O", "1a", 0.2359, 0.6375, 0.6097], ["O", "1a", 0.2678, 0.1132, 0.4862], ["O", "1a", 0.3214, 0.4721, 0.8185], ["O", "1a", 0.3643, 0.7607, 0.396], ["O", "1a", 0.3819, 0.2256, 0.0152], ["O", "1a", 0.3915, 0.098, 0.7523], ["O", "1a", 0.4557, 0.8656, 0.9508], ["O", "1a", 0.5321, 0.2851, 0.3134], ["O", "1a", 0.5333, 0.68, 0.1781], ["O", "1a", 0.641, 0.0474, 0.5423], ["O", "1a", 0.6542, 0.8375, 0.752], ["O", "1a", 0.7138, 0.4732, 0.6828], ["O", "1a", 0.7357, 0.1365, 0.1103], ["O", "1a", 0.7758, 0.6189, 0.9842], ["O", "1a", 0.827, 0.9734, 0.325], ["O", "1a", 0.8649, 0.2609, 0.8952], ["O", "1a", 0.8876, 0.7337, 0.5132], ["O", "1a", 0.8915, 0.5977, 0.2525], ["O", "1a", 0.9541, 0.3622, 0.4541]]}}, "notes_on_the_results": {"notes": ["The formation energy is relative to hcp Y (ferromagnetic in r²SCAN, unlike the real metal; the moments lower it by about 40 meV per atom), α-Ga, fcc Al, α-rhombohedral B and O₂ molecules.", "No moments survive from a start with parallel spins.", "Whether the band gap is direct is left open, since the calculated cell is nearly 2 copies of a smaller one, whose bands it folds together."]}, "run_times": {"relaxation_and_ground_state": ["The learned potential PET-MAD, first guess at the structure, which DFT may not use (40 atoms): 20 s on 4 vCPUs (Intel Xeon).", "r²SCAN single point (40 atoms, 24 k-points, spin-polarised): 68 s on 4 vCPUs (Intel Xeon 6975P-C).", "r²SCAN single point (40 atoms, 120 k-points): 4 s on one H100 GPU.", "r²SCAN relaxation (40 atoms, 24 k-points, 5 steps): 4 s on one H100 GPU.", "r²SCAN single point with band energies (40 atoms, 24 k-points, bands at 134 k-points): 3.0 min on 4 vCPUs (Intel Xeon 6975P-C).", "r²SCAN single point with band energies (40 atoms, 24 k-points, bands at 44 k-points): 3 s on one H100 GPU.", "Together these used 18 vCPU-minutes and 11 s of an H100."]}}